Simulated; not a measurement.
{"property": "adsorption energy", "adsorbate": "AlCl3", "adsorbate_name": "aluminium trichloride", "adsorbate_formula": "AlCl3", "surface": "bare tetragonal SrTiO₃(001), SrO-ended", "series": ["Adsorption of the methylaluminium chlorides on bare tetragonal SrTiO₃(001), SrO-ended, changing the number of Cl", "Adsorption of compounds of Al on bare tetragonal SrTiO₃(001), SrO-ended, changing the ligands", "Adsorption of AlCl3 on bare TiO₂ and SrTiO₃, changing the form and face"], "definition": "The energy of the slab with one adsorbate, less those of the relaxed clean slab and the free adsorbate, so that a negative one means binding. It has no zero-point, thermal or spin–orbit term.", "method": "Plane-wave PAW DFT, with a dipole correction and Gaussian smearing of 0.01 eV, extrapolated to none. r²SCAN+rVV10 relaxed the slabs at a cutoff of 570 eV with a shifted 2×2 mesh. rev-vdW-DF2, RPBE-D3, HSE06-D3 and ωB97M-V are self-consistent single points on those structures, at 510 eV (570 for ωB97M-V). D3 is the dftd3 library's, with zero damping for RPBE and Becke–Johnson damping for HSE06. The free adsorbate is in a box, at Γ. The DFT code's cutoffs are the middle of a smooth edge, and its single points have its search for lower electronic states. The slab's runs have no spin, and that with the adsorbate was tested for a magnetic state.", "slab": "The slab was cut from the bulk crystal, with 5 planes, of which the lowest 2 are held. Its back is bare and relaxed. Its cell has 24 Sr, 56 O and 16 Ti, and one adsorbate on one side, which is 0.83 per nm².", "search": "The learned potential PET-MAD with D3 and another learned potential proposed poses from 208 starts and 48 further moves. DFT took a few steps in 3 trials, and went on to relax 2. The search was for the whole molecule, and didn't look for its reactions, whose products may lie much lower. Starts were put in contact, so a barrier may lie between the gas and a structure here.", "known_errors": "Against 25 measured energies of small molecules on bare MgO, TiO₂ and ZnO, r²SCAN+rVV10 passed our check. It missed them by 0.12 eV on average (20% of their mean), always binding too strongly, and changes between like cases by 0.08 eV (23%). The other methods' errors in the energies were 9% in rev-vdW-DF2, 17% in RPBE-D3, 24% in HSE06-D3 and 19% in ωB97M-V. None of those adsorbates had Al or Cl, so this case counts as unchecked. In 76 adsorptions of molecules on silicon and, less often, its oxide and nitride, mostly weak ones, the mean differences from our values corrected to CCSD(T) were 8% (0.05 eV) for r²SCAN+rVV10, 10% for rev-vdW-DF2, 12% for ωB97M-V, 15% for RPBE-D3 and 17% for HSE06-D3. In 70 random cases, two searches that were at least as thorough as this one differed by over 0.05 eV in five (by up to 1.2 eV, or about 50%), and in a sixth only one of them found a minimum with the molecule whole. So a lower structure is missed in a few per cent or more. In 25 cases, 1.3 to 2 times the area moved the energy by 0.02 eV on average (1%), and 0.19 at most. In 27 cases on nine crystalline faces, a slab half as thick again moved it by 0.01 eV on average (1%) and 0.08 at most, but on rutile TiO₂(110) the thickness moved it by up to 0.3 eV (12%).", "notes": ["This slab is the plain cut of the crystal's low-temperature form, and leaves out any reconstruction of the real face.", "The energies count from a single molecule, but its vapour can be largely dimers or larger clusters, from which it would bind less strongly."], "adsorption_energy_eV": {"r²SCAN+rVV10": -4.5, "rev-vdW-DF2": -4.1, "RPBE-D3": -4.17, "HSE06-D3": -4.82, "ωB97M-V": -4.59}, "agreement": "The 5 functionals agree on the sign. They span 0.72 eV, or 16% of r²SCAN+rVV10's value.", "the_same_from_half_of_Al2Cl6_eV": {"r²SCAN+rVV10": -3.78, "rev-vdW-DF2": -3.47, "RPBE-D3": -3.6, "HSE06-D3": -4.1, "ωB97M-V": -3.9}, "log10_of_the_desorption_rate_per_s": {"about": "Only an estimate, which takes the binding energy for the barrier. Its prefactor of 1e16 per second is assumed, and could be off by two or three powers of ten. Each 0.1 eV of error in the energy is about another, and r²SCAN+rVV10 mostly binds too strongly, so the true rate is probably higher, and may lie outside the range. A reaction may come first.", "150 °C": {"r²SCAN+rVV10": -38, "range_over_the_functionals": [-41, -33]}, "300 °C": {"r²SCAN+rVV10": -24, "range_over_the_functionals": [-26, -20]}}, "in_r²SCAN+rVV10": {"geometry": {"about": "A bond here is a distance within 0.4 Å of the sum of two covalent radii, or 0.3 Å with H.", "binding": "Its Al is bonded to 1 O of the surface; 2 of its Cl are each bonded to 1 Sr of the surface; 1 of its Cl is bonded to 2 Sr of the surface.", "bonds_to_the_surface": {"adsorbate Al (which had bonds to 3 Cl) to surface O (which had bonds to 4 Sr and 1 Ti)": {"ang": [1.71], "bond_index_ICOBI": [0.81]}, "adsorbate Cl (which had bonds to 1 Al) to surface Sr (which had bonds to 8 O)": {"ang": [3.05, 3.06, 3.33, 3.35], "bond_index_ICOBI": [0.09, 0.09, null, null]}}, "height_of_its_lowest_Al_over_the_outermost_O_and_Sr_ang": 2.06, "its_most_changed_bonds_free_and_adsorbed_ang": {"Al–Cl": [[2.066, 2.171], [2.066, 2.167], [2.066, 2.167]]}, "angles_free_and_adsorbed_deg": {"at its bonded Al": [[120.0, 120.0, 120.0], [109.2, 110.0, 110.0]]}, "largest_move_in_the_slab_but_for_H_ang": {"O": 0.34}, "shortest_distance_to_its_periodic_images_ang": 7.63}, "parts_of_the_energy_eV": {"straining_the_slab": 0.77, "straining_the_adsorbate": 0.99, "joining_the_two_in_those_shapes": -6.26}, "rVV10's_term_within_the_whole_eV": -0.32, "bader_charges_e": {"net_on_the_adsorbate's_atoms": -0.06, "at_its_closest_bonds_before_and_after": {"adsorbate Al (which had bonds to 3 Cl)": [2.44, 2.49], "surface O (which had bonds to 4 Sr and 1 Ti)": [-1.39, -1.62], "adsorbate Cl (which had bonds to 1 Al)": [-0.81, -0.85], "surface Sr (which had bonds to 8 O)": [1.61, 1.61]}}, "dipole_of_the_free_adsorbate_debye": 0.0, "shift_of_the_vacuum_level_on_adsorption_eV": 1.51, "vibrations": {"about": "Harmonic and unscaled. The slab is fixed but for atoms bonded to the adsorbate (unless 6.5 or more times as heavy as their partner), so some modes are partly the slab's. The zero-point change is with all of it fixed. The adsorbed list has only modes with over 12% of their kinetic energy on the adsorbate, so it may lack the Al–O stretching against the surface, in which mostly the slab's lighter atom moves. Modes against the surface are rough, and those under 100 cm⁻¹ aren't listed.", "free_per_cm": [626, 624, 385, 200, 146, 145], "adsorbed_per_cm": [838, 492, 488, 400, 303, 298, 227, 185, 163, 154, 148, 145, 139, 131, 126, 118, 109, 104], "change_of_zero_point_energy_on_adsorption_eV": 0.04}, "other_relaxed_structures": [{"binding": "Its Al is bonded to 1 O of the surface; 3 of its Cl are each bonded to 1 Sr of the surface.", "closest_bonds": ["adsorbate Al (which had bonds to 3 Cl) to surface O (which had bonds to 4 Sr and 1 Ti), 1.71 Å", "adsorbate Cl (which had bonds to 1 Al) to surface Sr (which had bonds to 8 O), 3.03 Å"], "energy_from_the_same_zero_eV": -4.5}], "structure": {"about": "In Å, from the slab's nearest atom, with z along the outward normal.", "cell_ang": [[11.005, 0.0, 0.0], [0.0, 11.005, 0.0], [0.0, 0.0, 29.0]], "adsorbate": ["Al -0.03 -0.02 1.70", "Cl 1.92 -0.55 2.49", "Cl -0.60 1.91 2.48", "Cl -1.49 -1.52 2.27"], "nearest_atoms_of_the_slab": ["O 0.00 0.00 0.00", "Sr 2.70 -0.11 -0.42", "Sr -0.11 2.70 -0.42", "Sr -0.12 -2.94 -0.40", "O -3.01 -2.98 -0.32", "Sr -2.95 -0.13 -0.40", "O -2.98 2.67 -0.31", "O 2.64 -2.96 -0.31", "Ti -0.12 -0.11 -2.30", "O -1.43 -1.53 -2.06"]}}, "orbital_levels_from_the_vacuum_eV": {"about": "A thin slab's edges differ from a thick crystal's, and may be those of either face. An empty level within 1.2 eV of the vacuum is left out.", "r²SCAN+rVV10": {"clean_slab_over_the_whole_zone": {"highest_filled": -4.12, "lowest_empty": -1.72}, "free_adsorbate": {"highest_filled": -8.32, "lowest_empty": -1.8}, "clean_slab_on_the_mesh": {"highest_filled": -4.13, "lowest_empty": -1.39}, "with_the_adsorbate_on_the_mesh": {"highest_filled": -5.61, "lowest_empty": -2.89, "shares_of_those_on_the_adsorbate": [0.0, 0.0]}}, "HSE06": {"clean_slab_over_the_whole_zone": {"highest_filled": -4.76, "lowest_empty": -1.23}, "free_adsorbate": {"highest_filled": -9.01, "lowest_empty": -1.85}, "with_the_adsorbate_on_the_mesh": {"highest_filled": -6.29, "lowest_empty": -2.42, "shares_of_those_on_the_adsorbate": [0.0, 0.0]}}}, "runs_below": "They are those on the slab with its adsorbate, and any that ran out of memory. The references' had like inputs, and are left out with their warnings. The first steps were stopped after six on purpose, which the DFT code can call a failure.", "run_times": ["relaxations with a learned potential, and not DFT (100 atoms): 21 s on one shared H100.", "search for poses with the learned potential PET-MAD-S 1.6.0 and D3 (100 atoms): 1,011 s on 16 vCPUs (AMD EPYC).", "r²SCAN+rVV10 first steps from several poses in the DFT code (100 atoms): 733 s on 8 vCPUs (Intel Xeon).", "r²SCAN+rVV10 relaxation, 2 runs (100 atoms): 106 to 109 s each on 8 vCPUs (AMD EPYC).", "r²SCAN+rVV10 forces at displaced structures, for vibrations, in the DFT code (100 atoms): 4,417 s on 8 vCPUs (AMD EPYC).", "r²SCAN+rVV10 single point, 2 runs (100 atoms): 362 to 429 s each on 16 vCPUs (AMD EPYC).", "rev-vdW-DF2 and RPBE single points (100 atoms): 138 s on 8 vCPUs (Intel Xeon).", "HSE06 single point (100 atoms): 28 s on one H200.", "ωB97M-V single point (100 atoms): 59 s on one H200."]}